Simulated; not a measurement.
{"film": "amorphous Ga–Zn oxide (Ga:Zn = 2:1)", "defect": "one H in an oxygen vacancy", "method": "Plane-wave PAW DFT in VASP 6.6.1, with the potentials In_d, Ga_d_GW, Zn, O and H, at 450 eV, in a periodic amorphous cell of about 72 metal atoms, made self-consistent at the one k-point (¼, ¼, ¼). Each run begins with a rough one in PBEsol, which in a charged cell gives a BRMIX warning, as it starts from neutral atoms. Every run is a single point at a structure that r²SCAN relaxed in our DFT code, in a cell that a learned potential had quenched. A defect's structure is a minimum from a search about one site. It needn't be the lowest there, nor its charge the stable one. The cell has one defect for about 100 O, and a uniform background cancels any charge. Its O are matched to the perfect film's by the least movement, which also names any vacant site, and a distance from the defect is from the nearest of that site and its H. r²SCAN and LAK are meta-GGAs, and HSE06 is a screened hybrid. A shift is a core electron's binding energy, as XPS sees it, less its element's mean in the perfect cell. An initial-state shift has no hole, and is that of the depth of r²SCAN's 1s level, for the metals too. A shift with the hole comes from the cost in total energy of taking an electron from one atom's O 1s, In 3d, Ga 2p or Zn 2p shell and out of the cell, while the valence electrons relax, without spin, and the atoms and the other core electrons are held. That cost less the 1s level's depth is set against its mean over eight O, or two atoms of that metal, drawn at random from the perfect cell, and the difference is added to the initial-state shift. A defect's cell is aligned with the perfect one on the levels of the half of the atoms that lie furthest from the defect. The atoms described are any hydroxyl's O, the nearest metal to any H on metal and, where electrons are trapped, the nearby metal or pair of metals whose spheres gain most s electrons in r²SCAN. Beside an H, those must also match the metals that hold the electrons in our DFT code. If that leaves no O or no metal, the most changed one is added, which is that within 4 Å whose 1s level the defect moves most, up or down. In, Ga and Zn count as bonded to O within 2.65, 2.35 and 2.5 Å, and to H within 2.45, 2.2 and 2.25, and H to O within 1.3.", "film's_making": "The film is modelled by 8 cubic, periodic and stoichiometric cells of 168 atoms, with no surface and no hydrogen of their own. A learned potential cooled each from a melt, at 10 K/ps from 1,900 to 700 K, at no pressure. r²SCAN relaxed the cells to zero pressure, though a cube keeps a shear stress of about 1 GPa, and aged them: it put a vacancy (neutral, and +2) or a proton at each O, or a hydride beside each metal atom, relaxed, undid that and relaxed again, and kept any form that was over 0.04 eV lower with no O–O or metal–metal bond. A wider search can still find lower ones. A sputtered or ALD film isn't made so, and its structure may differ.", "known_errors": "An initial-state shift can have the wrong sign beside a defect: in our first 450 or so defects, r²SCAN's hole added 0.4 to 1.0 eV at a hydroxyl, and took 0.3 to 1.0 eV from a metal with trapped electrons, 0.2 ± 0.1 from a hydride's metal and 0.1 ± 0.2 from an O beside a vacancy. Beside a charged defect that was alone, with no free carriers, the shifts would be roughly 0.2 eV higher for each positive charge and lower for each negative one, which can be 100% of them, and that isn't added. The few drawn atoms leave the zero of the shifts with a hole unsure by about 0.04 eV, or 8% of a shift of 0.5 eV. In five defects' cells, a cutoff of 600 eV or four k-points moved r²SCAN's shifts by at most 0.01 eV, or 2% of their mean size. Between gases, such shifts were within about 5% of those of PySCF with all electrons, though each metal had only two or three gases. No larger cell was tried, and no second code has repeated a film.", "lab_check": "Against hydroxyls' measured O 1s shifts in eight crystalline hydroxides and oxyhydroxides, r²SCAN's were 14% (0.16 eV) off on average, mostly too small, which passes our bar of 25%. LAK's and HSE06's were 12% off. In amorphous InGaZnO₄, ZnGa₂O₄ and ZnAl₂O₄, seven separations of O 1s from a metal's line, less the same in that metal's own oxide, were 92% (0.23 eV) off in r²SCAN, which misses that bar, though the sources themselves scatter by 0.1 to 0.3 eV. The shifts of metal–metal bonds in GaSe and InSe had the right sign and were 33% too small, but are too few for a test. No shift at a vacancy or a hydride was checked.", "series": "XPS shifts: single H atoms in oxygen vacancies in amorphous Ga–Zn oxide (Ga:Zn = 2:1)", "cell": {"name": "cell 8, site 160", "atoms_with_no_defect": "Ga48 Zn24 O96", "side_Å": 12.94, "film's_density_g/cm³": 5.08}, "charge": "−1", "hydrogen_is": "H on metal", "metals_about_the_vacant_site_in_the_perfect_film": "Ga2Zn", "atoms_within_4_Å_of_the_defect_or_described_below,_by_their_numbers_in_this_cell,_xyz_in_Å": "the vacant site: 0.02 0.02 0.09; H 167: 0.00 0.00 0.00; Ga 33: 0.74 -1.45 -0.11; Zn 60: 0.45 1.59 -0.57; O 108: 2.53 -0.47 -0.52; O 74: 0.52 2.43 1.16; O 165: -1.15 -2.43 -0.01; O 100: -2.14 -0.36 1.87; O 83: 0.92 -1.82 -1.95; O 152: -1.16 2.48 -1.22; O 91: 0.62 -1.71 2.49; Ga 19: -2.69 -1.46 0.55; O 137: -2.97 -0.40 -0.96; Zn 69: -0.88 -0.74 3.25; O 151: 2.69 0.63 2.11; O 98: 1.68 -2.97 0.52; Ga 6: -1.17 2.75 1.89; Ga 29: 2.50 -0.70 -2.36; O 158: 1.84 2.65 -1.42; Ga 46: 1.41 2.03 2.72; O 136: 0.64 0.59 3.69; O 92: 1.45 0.50 -3.37; Ga 7: 3.72 0.36 0.61; O 89: -1.48 0.25 -3.46; Ga 23: -1.89 1.90 -2.76; Ga 0: 2.08 -0.71 3.28; Zn 70: -2.55 -1.22 -2.67; Ga 15: -3.12 1.25 2.06", "about_this_form": ["A wider search in r²SCAN has since found a lower form at this site and charge.", "Its H is bonded as at charge +1, and metals nearby trap the two further electrons. Except in Ga-rich films with no In, such forms nearly always lie over their site's form at +1 in HSE06, even with the Fermi level at the conduction edge."], "atoms": [{"line": "O 1s of atom 100", "is": "the most changed O within 4 Å", "neighbours_(and_how_many_O_each_metal_has)": "Ga at 1.81 Å (4 O), Ga at 1.90 Å (3 O), Zn at 1.90 Å (4 O)", "from_the_defect_Å": 2.82, "in_the_perfect_film": "Ga at 1.82 Å (4 O), Ga at 1.83 Å (4 O), Zn at 1.92 Å (4 O)", "moved_from_there_Å": 0.17, "initial-state_shift_in_r²SCAN_eV": -0.55, "of_which_the_change_from_the_perfect_film_eV": -0.68, "shift_with_the_hole_eV": {"r²SCAN": -0.64, "LAK": -0.67, "HSE06": -0.68}}, {"line": "Ga 2p of atom 33", "is": "the nearest metal to an H on metal", "neighbours": "O at 1.89, 1.90, 2.08 and 2.12 Å; H at 1.63 Å; nearest metal Ga at 2.96 Å", "from_the_defect_Å": 1.63, "in_the_perfect_film": "O at 1.84, 1.87, 1.87, 1.96 and 2.10 Å; nearest metal Ga at 2.81 Å", "moved_from_there_Å": 0.29, "initial-state_shift_in_r²SCAN_eV": 0.46, "of_which_the_change_from_the_perfect_film_eV": 0.57, "shift_with_the_hole_eV": {"r²SCAN": 0.18, "LAK": 0.25, "HSE06": 0.21}}, {"line": "Ga 2p of atom 6", "is": "a metal with a share of the trapped electrons", "neighbours": "O at 1.87, 1.90 and 1.93 Å; nearest metal Ga at 2.46 Å", "from_the_defect_Å": 3.48, "in_the_perfect_film": "O at 1.84, 1.87, 1.87, 1.89 and 2.30 Å; nearest metal Ga at 2.78 Å", "moved_from_there_Å": 1.86, "s_electrons_gained_in_r²SCAN": 0.13, "initial-state_shift_in_r²SCAN_eV": -0.23, "of_which_the_change_from_the_perfect_film_eV": -0.19, "shift_with_the_hole_eV": {"r²SCAN": -0.7, "LAK": -0.71, "HSE06": -0.76}}, {"line": "Ga 2p of atom 15", "is": "a metal with a share of the trapped electrons", "neighbours": "O at 1.90, 1.90 and 1.92 Å; nearest metal Ga at 2.46 Å", "from_the_defect_Å": 3.9, "in_the_perfect_film": "O at 1.82, 1.83, 1.84 and 1.85 Å; nearest metal Ga at 3.01 Å", "moved_from_there_Å": 1.34, "s_electrons_gained_in_r²SCAN": 0.08, "initial-state_shift_in_r²SCAN_eV": -0.14, "of_which_the_change_from_the_perfect_film_eV": 0.02, "shift_with_the_hole_eV": {"r²SCAN": -0.59, "LAK": -0.59, "HSE06": -0.64}}], "other_atoms_within_4_Å": {"columns": "the atom (and its neighbours), its distance from the defect in Å, its initial-state shift in r²SCAN, and the change in that from the perfect film, in eV", "rows": ["Zn 60 (3 O and 1 H, was 4 O) 1.75 0.18 0.64", "O 108 (Ga3) 2.62 -0.14 -0.05", "O 74 (Ga2Zn) 2.68 -0.38 -0.24", "O 165 (Ga3) 2.68 0.15 0.15", "O 83 (Ga3) 2.82 -0.13 0.04", "O 152 (GaZn2) 2.99 -0.41 -0.01", "O 91 (Ga2Zn) 3.02 -0.17 0.08", "Ga 19 (4 O) 3.11 -0.13 0.01", "O 137 (Ga2Zn) 3.14 -0.31 -0.41", "Zn 69 (4 O) 3.37 -0.25 -0.08", "O 151 (Ga3) 3.40 -0.23 -0.20", "O 98 (Ga3) 3.45 0.29 -0.12", "Ga 29 (5 O) 3.51 -0.09 0.11", "O 158 (Ga2Zn) 3.52 -0.25 0.20", "Ga 46 (5 O) 3.59 -0.08 -0.05", "O 136 (Ga2Zn2) 3.70 -0.24 -0.06", "O 92 (Ga3) 3.70 0.14 0.06", "Ga 7 (4 O) 3.76 -0.19 0.00", "O 89 (Ga2Zn) 3.77 0.08 -0.06", "Ga 23 (4 O) 3.85 -0.05 -0.11", "Ga 0 (5 O) 3.87 -0.32 -0.04", "Zn 70 (4 O) 3.89 -0.51 -0.13"]}, "initial-state_shifts_in_r²SCAN_of_the_cell's_95_O": {"mean_change_from_the_perfect_film_of_the_14_within_4_Å_eV": -0.09, "greatest_eV": {"here": 0.93, "at_the_same_sites_in_the_perfect_film": 0.85}, "number_over_+0.8_eV": {"here": 1, "at_the_same_sites_in_the_perfect_film": 1}}, "rough_addition_to_the_shifts_beside_the_defect_if_it_were_alone,_with_no_background_or_free_carriers,_as_a_point_charge_in_the_film's_calculated_static_permittivity_eV": -0.25, "mean_seconds_for_one_hole_on_16_vCPUs,_with_the_last_two_starting_from_r²SCAN's_orbitals": {"the start in PBEsol": 255, "r²SCAN": 318, "LAK": 329, "HSE06": 2877}, "run_times": ["r²SCAN ground state, with core levels and field gradients, in VASP, 2 runs (168 atoms): 570 to 736 s each on 16 vCPUs (AMD EPYC).", "single points with a core hole in r²SCAN, then LAK, then HSE06, in VASP, 4 runs (168 atoms): 3,384 to 4,625 s each on 16 vCPUs (AMD EPYC).", "LAK ground state, with core levels and field gradients, in VASP (168 atoms): 731 s on 16 vCPUs (AMD EPYC).", "HSE06 ground state, with core levels and field gradients, in VASP (168 atoms): 1,999 s on 16 vCPUs (Intel Xeon)."]}